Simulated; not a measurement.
{"formula": "C18H6S3", "space_group": "P2_1", "property": "electric field gradients and quadrupole couplings", "method": {"name": "r²SCAN+rVV10", "program": "dft", "known_error": "In our tests on 74 crystals, 83 quadrupole couplings of various elements lay typically 10% from the measured ones, and within 25% four times in five, though small ones can be far off."}, "notes": ["The gradients are for atoms at rest. Vzz is the tensor's principal value of largest size. A coupling is the size of eQVzz/h, for the isotope's tabulated quadrupole moment Q (Stone, IAEA, INDC(NDS)-0833, 2021). A site's number counts its element's sites in the structure's order.", "Our tests had no ²H. Where water or a CH₃, NH₃ or NH₄ group turns, a measured coupling is an average, and can be far smaller.", "The remaining notes are on the crystal's structure and ground state.", "In a crystal of molecules, the gap in r²SCAN+rVV10 was typically 35 to 45% narrower than by G₀W₀ in our tests."], "caution": "Some of these results are doubtful; see the notes after them.", "structure": {"cell": {"a": 9.659, "b": 7.177, "c": 9.811, "beta": 119.04}, "sites": [["C", "2a", 0.0104, 0, 0.2918], ["C", "2a", 0.0125, 0.6269, 0.0957], ["C", "2a", 0.0314, 0.5274, 0.2255], ["C", "2a", 0.0671, 0.9567, 0.5951], ["C", "2a", 0.0871, 0.456, 0.5286], ["C", "2a", 0.0951, 0.9944, 0.7475], ["C", "2a", 0.1194, 0.4872, 0.6811], ["C", "2a", 0.1416, 0.1839, 0.0125], ["C", "2a", 0.1663, -0.0002, 0.4167], ["C", "2a", 0.1879, 0.5239, 0.3506], ["C", "2a", 0.1961, 0.9879, 0.5717], ["C", "2a", 0.2151, 0.491, 0.5015], ["C", "2a", 0.2465, 0.0604, 0.8483], ["C", "2a", 0.2691, 0.1524, 0.9839], ["C", "2a", 0.2975, 0.6181, 0.3226], ["C", "2a", 0.3524, 0.5523, 0.6317], ["C", "2a", 0.4426, 0.6663, 0.4526], ["C", "2a", 0.4693, 0.6343, 0.605], ["H", "2a", 0.0067, 0.5209, 0.8246], ["H", "2a", 0.1627, 0.2666, 0.1133], ["H", "2a", 0.2616, 0.0199, 0.3901], ["H", "2a", 0.382, 0.2163, 0.0617], ["H", "2a", 0.4214, 0.1867, 0.2997], ["H", "2a", 0.4684, 0.2429, 0.5613], ["S", "2a", 0.2024, 0.6976, 0.1262], ["S", "2a", 0.322, 0.5478, 0.7964], ["S", "2a", 0.3624, 0.0509, 0.7528]], "relaxed_in": "r²SCAN+rVV10", "starting_structure": "a measured one from the Crystallography Open Database"}, "values": {"sites": {"C1": {"Vzz_1e21_V_per_m2": 2.17, "asymmetry": 0.4}, "C2": {"Vzz_1e21_V_per_m2": -2.48, "asymmetry": 0.24}, "C3": {"Vzz_1e21_V_per_m2": 2.19, "asymmetry": 0.09}, "C4": {"Vzz_1e21_V_per_m2": 2.19, "asymmetry": 0.04}, "C5": {"Vzz_1e21_V_per_m2": 2.19, "asymmetry": 0.04}, "C6": {"Vzz_1e21_V_per_m2": 2.28, "asymmetry": 0.03}, "C7": {"Vzz_1e21_V_per_m2": -2.54, "asymmetry": 0.2}, "C8": {"Vzz_1e21_V_per_m2": 1.97, "asymmetry": 0.36}, "C9": {"Vzz_1e21_V_per_m2": 2.17, "asymmetry": 0.42}, "C10": {"Vzz_1e21_V_per_m2": 2.21, "asymmetry": 0.06}, "C11": {"Vzz_1e21_V_per_m2": -2.53, "asymmetry": 0.21}, "C12": {"Vzz_1e21_V_per_m2": 2.24, "asymmetry": 0.05}, "C13": {"Vzz_1e21_V_per_m2": -2.48, "asymmetry": 0.18}, "C14": {"Vzz_1e21_V_per_m2": 2.09, "asymmetry": 0.35}, "C15": {"Vzz_1e21_V_per_m2": -2.53, "asymmetry": 0.22}, "C16": {"Vzz_1e21_V_per_m2": -2.44, "asymmetry": 0.19}, "C17": {"Vzz_1e21_V_per_m2": 2.14, "asymmetry": 0.43}, "C18": {"Vzz_1e21_V_per_m2": 2.02, "asymmetry": 0.36}, "H1": {"Vzz_1e21_V_per_m2": 2.9, "asymmetry": 0.07, "isotope": "2H", "quadrupole_coupling_size_MHz": 0.201, "highest_NQR_line_MHz": 0.154}, "H2": {"Vzz_1e21_V_per_m2": 2.87, "asymmetry": 0.08, "isotope": "2H", "quadrupole_coupling_size_MHz": 0.199, "highest_NQR_line_MHz": 0.153}, "H3": {"Vzz_1e21_V_per_m2": 2.9, "asymmetry": 0.07, "isotope": "2H", "quadrupole_coupling_size_MHz": 0.2, "highest_NQR_line_MHz": 0.154}, "H4": {"Vzz_1e21_V_per_m2": 2.86, "asymmetry": 0.08, "isotope": "2H", "quadrupole_coupling_size_MHz": 0.198, "highest_NQR_line_MHz": 0.152}, "H5": {"Vzz_1e21_V_per_m2": 2.93, "asymmetry": 0.08, "isotope": "2H", "quadrupole_coupling_size_MHz": 0.203, "highest_NQR_line_MHz": 0.156}, "H6": {"Vzz_1e21_V_per_m2": 2.85, "asymmetry": 0.07, "isotope": "2H", "quadrupole_coupling_size_MHz": 0.197, "highest_NQR_line_MHz": 0.151}, "S1": {"Vzz_1e21_V_per_m2": 20.5, "asymmetry": 1.0, "isotope": "33S", "quadrupole_coupling_size_MHz": 34.4, "highest_NQR_line_MHz": 19.8}, "S2": {"Vzz_1e21_V_per_m2": -20.7, "asymmetry": 0.99, "isotope": "33S", "quadrupole_coupling_size_MHz": 34.7, "highest_NQR_line_MHz": 20.0}, "S3": {"Vzz_1e21_V_per_m2": -20.6, "asymmetry": 0.99, "isotope": "33S", "quadrupole_coupling_size_MHz": 34.5, "highest_NQR_line_MHz": 19.9}}}, "ground_state": {"method": "r²SCAN+rVV10", "program": "dft", "energy_above_hull_meV_per_atom": 205, "magnetic_order": "none"}, "notes_on_the_results": {"notes": ["By Löwdin's projections, S1's p orbital along the axis of Vzz holds 0.95 electrons, and the two across it 1.54 each on average; S2's p orbital along the axis of Vzz holds 1.73 electrons, and the two across it 1.15 each on average; S3's p orbital along the axis of Vzz holds 1.73 electrons, and the two across it 1.15 each on average. These counts move charge from anions to cations, so they compare only between sites with like neighbours, and to about 0.03 electron. In our tests such counts followed large changes of a gradient, but not always those of about 10%.", "Where the asymmetry is near 1, Vzz's sign and axis say little."]}, "run_times": {"this_property": ["r²SCAN+rVV10 single point with electric field gradients (54 atoms, 72 k-points): 23 s on 16 vCPUs (AMD EPYC).", "r²SCAN+rVV10 single point (54 atoms, 72 k-points): 37 s on 16 vCPUs (AMD EPYC).", "Together these used 16 vCPU-minutes."]}}